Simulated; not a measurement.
{"material": "amorphous Ge₂₁S₆₁Te₁₈", "nominal_atomic_percent": {"Ge": 21.0, "S": 61.0, "Te": 18.0}, "how_its_cells_were_made": "A learned potential (a NEP) cooled 6 melts of about 100 atoms (starting temperature 1200 K) at 0.7 K/ps, under 0.3 GPa, and another, PET-MAD, annealed them. VASP, in r²SCAN+rVV10 without spin, then relaxed each glass's atoms and volume at 0 K. The melts were cooled under a load, which was chosen to bring six trial glasses near their measured densities. So fast a quench leaves more disorder than a real glass has, and the composition may really crystallise or unmix.", "cell": "Number 2 of 6. One cell's values scatter about the glass's.", "atoms_in_the_cell": {"Ge": 21, "S": 61, "Te": 18}, "structure": {"method": "A learned potential's quench, last relaxed in r²SCAN+rVV10 by our DFT code.", "cubic_cell_side_angstrom": 14.403, "positions_angstrom": {"Ge": [[3.7, 2.97, 10.69], [10.81, 4.53, 0.11], [6.27, 0.99, 9.78], [2.68, 3.4, 14.08], [7.52, 1.33, 4.05], [1.09, 2.42, 5.22], [6.15, 12.6, 4.8], [11.55, 3.87, 2.77], [5.65, 10.91, 7.09], [0.1, 10.92, 5.76], [3.6, 0.42, 0.99], [10.35, 0.9, 4.42], [3.09, 14.25, 9.62], [11.27, 5.7, 11.86], [11.21, 12.14, 6.02], [5.68, 12.2, 10.63], [6.34, 4.2, 8.68], [13.07, 6.26, 9.05], [8.58, 10.99, 12.58], [0.53, 4.33, 2.53], [1.23, 14.29, 6.66]], "S": [[5.64, 3.74, 5.37], [1.96, 1.64, 10.28], [10.32, 7.3, 10.64], [0.92, 4.64, 0.36], [9.74, 4.21, 12.59], [12.06, 6.28, 13.87], [0.82, 12.87, 4.99], [1.58, 13.07, 8.48], [6.78, 4.98, 6.61], [7.29, 11.61, 3.17], [0.62, 8.28, 3.59], [7.42, 13.57, 10.35], [10.07, 13.05, 7.71], [7.32, 12.31, 6.68], [6.36, 8.83, 6.81], [1.55, 4.58, 5.62], [11.97, 2.76, 0.87], [11.99, 13.82, 4.69], [4.36, 8.99, 3.19], [13.93, 10.01, 3.75], [5.6, 0.24, 4.18], [9.36, 12.87, 13.64], [11.5, 11.64, 11.0], [9.62, 10.92, 10.58], [2.24, 1.25, 13.79], [6.39, 10.69, 12.12], [2.82, 1.08, 5.62], [9.25, 7.25, 5.36], [1.68, 9.78, 6.8], [9.73, 4.97, 2.01], [2.8, 9.35, 11.18], [14.17, 1.58, 6.8], [4.77, 0.36, 8.27], [7.0, 5.74, 10.1], [0.82, 6.73, 8.82], [7.66, 2.38, 8.82], [10.32, 5.11, 7.57], [8.69, 0.92, 5.88], [13.08, 5.48, 3.03], [2.23, 5.16, 3.75], [12.85, 4.72, 10.65], [9.11, 0.83, 2.54], [3.83, 13.19, 11.46], [5.46, 1.99, 11.61], [10.23, 10.76, 4.56], [4.48, 3.51, 1.01], [11.41, 2.87, 4.71], [0.29, 2.19, 3.14], [8.94, 9.25, 13.94], [4.26, 11.64, 5.48], [4.12, 3.88, 8.7], [9.38, 6.91, 7.39], [12.32, 5.42, 7.11], [13.85, 13.07, 13.49], [3.73, 2.2, 2.41], [4.59, 11.09, 9.03], [12.82, 11.13, 7.18], [12.04, 8.11, 9.82], [9.95, 12.12, 1.09], [6.9, 3.47, 3.77], [3.08, 4.51, 12.17]], "Te": [[1.78, 7.63, 12.34], [14.24, 13.2, 1.49], [11.76, 0.21, 8.49], [14.02, 9.09, 13.33], [4.43, 7.63, 7.63], [11.19, 8.55, 4.78], [5.07, 7.32, 10.25], [5.83, 11.73, 1.25], [2.4, 8.56, 1.83], [6.02, 14.23, 0.16], [2.49, 12.56, 1.67], [11.01, 10.05, 0.52], [4.46, 8.12, 13.8], [0.85, 7.54, 6.48], [11.24, 14.05, 11.1], [5.53, 6.91, 3.37], [6.3, 6.69, 0.72], [0.85, 11.43, 12.45]]}}, "density": {"method": "The volume that VASP's r²SCAN+rVV10 gave after the learned potential's quench.", "known_error": "It was about 4% under the measured density in 32 chalcogenide glasses and films.", "g_per_cm3": 3.21}, "thermal_conductivity": {"method": "Calculated by the harmonic theory of Allen and Feldman, in r²SCAN+rVV10 without spin, by our plane-wave PAW DFT code. That relaxed the cell's atoms again at its volume, to 0.003 eV/Å, and found its force constants by perturbation theory, at 300 eV and Γ. They were interpolated to 4×4×4 wavevectors, with the long-ranged forces of the Born charges. A mode's diffusivity sums its couplings to the others by the heat flux, and we gave that sum's delta function a Gaussian's standard deviation of 0.53 meV, which is four spacings of the lower half of the modes. The modes have Bose–Einstein statistics, and the structure is frozen at every temperature. Anharmonicity, the long free paths of sound waves, any electrons' heat and a film's interfaces are left out.", "known_error": "It usually reads low, and it failed its check on changes. For about 35 chalcogenide glasses and films at room temperature, it gave a median of about 0.75 of the measured value, and 0.6 to 1.15 for eight in ten. Most bulk selenides read about 0.7, as did Ge₂Sb₂Te₅, the best-measured film, while one laboratory's films and two Te-rich glasses mostly read high. It followed the changes among bulk Ge–Ga–Se glasses, but among like tellurides it did worse than assuming none. Other temperatures are unchecked, and many such glasses soften or crystallise below 600 K.", "at_300_k_w_per_m_k": 0.147, "along_x_y_and_z_at_300_k_w_per_m_k": [0.129, 0.143, 0.169], "by_temperature_w_per_m_k": {"100 K": 0.124, "150 K": 0.135, "200 K": 0.141, "250 K": 0.145, "300 K": 0.147, "400 K": 0.149, "500 K": 0.151, "600 K": 0.151}}, "dielectric_response": {"method": "Perturbation theory in r²SCAN+rVV10 by our DFT code, on one shifted k-point, with the ions' part from the harmonic modes at Γ. One soft mode can dominate that part in a cell.", "known_error": "These weren't checked against measurements, and defect levels in a quenched cell's gap can inflate them. In 99 chalcogenide cells the electronic constant was a median 6% above that of a method in VASP, and the static one 9%. In this cell, the program warned that the k-points may be too few for this response.", "electronic_dielectric_constant": 5.58, "static_dielectric_constant": 7.46, "mean_born_charges_e": {"Ge": 2.54, "S": -1.03, "Te": 0.53}}, "run_times": ["r²SCAN+rVV10 relaxation, perturbation theory with a field and Allen–Feldman sums in our DFT code (100 atoms): 726 s on 16 vCPUs (AMD EPYC)."]}